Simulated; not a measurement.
{"formula": "Tl3La2PuTe6", "space_group": "C2/m", "property": "effective masses", "method": {"name": "r²SCAN+rVV10 without spin–orbit coupling or phonons, as the bare bands' conductivity masses, averaged over each edge's carriers at 300 K", "program": "The DFT code and BoltzTraP2 26.3.1", "known_error": "We have no test on magnets or on bands as narrow as its electrons', whose masses depend strongly on the functional, and whose real carriers often hop as small polarons."}, "notes": ["A carrier's mass is the harmonic mean over directions.", "The distance to the next band is the least at one k-point, among the states within 0.1 eV of the edge.", "The moments are held in their order, which a real crystal may have lost at 300 K. Another order, even of nearly the same energy, can halve or double a heavy mass.", "Values are capped at 50 mₑ. A heavier mass is only rough, and the interpolation's noise can make it far too light.", "In reality an actinide's 5f bands are much changed by spin–orbit coupling and by correlation, which are left out, so the figures for any edge that is made of them are only a rough guide.", "The remaining notes are on the crystal's structure and ground state.", "A partly filled 5f shell has several states in r²SCAN, and a calculation can end in one that is up to 0.1 eV per atom above the lowest, with another gap and another ranking of the magnetic orders.", "With moments on an open 5f shell, the gap in r²SCAN+rVV10 was typically one to two thirds of HSE06's in our tests, both without spin–orbit coupling, which may narrow them.", "r²SCAN+rVV10 can choose the wrong magnetic order, or give one to a crystal that really has none."], "caution": "Some of these results are doubtful; see the notes after them.", "values": {"electron_mass_mₑ": 41, "electron_masses_by_direction_mₑ": {"at 2° from a": 28, "along b": 33, "at 2° from the normal to the ab plane": "over 50"}, "electron_density_of_states_mass_mₑ": 13, "effective_density_of_conduction_states_at_300_K_per_cm3": 1.2e+21, "distance_to_the_next_conduction_band_of_its_spin_eV": 0.02, "hole_mass_mₑ": 0.44, "hole_masses_by_direction_mₑ": {"at 4° from the normal to the ab plane": 0.36, "along b": 0.5, "at 4° from a": 0.52}, "hole_density_of_states_mass_mₑ": 0.43, "effective_density_of_valence_states_at_300_K_per_cm3": 7.2e+18, "distance_to_the_next_valence_band_of_its_spin_eV": 0.26}, "structure": {"cell": {"a": 7.946, "b": 13.83, "c": 8.455, "beta": 108.41}, "sites": [["Tl", "2a", 0, 0, 0], ["Tl", "4g", 0, 0.332, 0], ["La", "4h", 0, 0.1663, 0.5], ["Pu", "2d", 0, 0.5, 0.5], ["Te", "4i", 0.2485, 0, 0.725], ["Te", "8j", 0.2373, 0.3363, 0.7224]], "relaxed_in": "r²SCAN+rVV10", "starting_structure": "a calculated one from the Alexandria database"}, "ground_state": {"method": "r²SCAN+rVV10", "program": "dft", "energy_above_hull_meV_per_atom": 0, "magnetic_order": "antiferromagnetic"}, "notes_on_the_results": {"notes": ["Electrons: 28.3 mₑ at 2° from a, 33.1 along b and 140 at 2° from the normal to the ab plane, with a harmonic mean of 41.2. Their density-of-states mass, with all bands and valleys, is 13.1 mₑ. At the edge's own wavevector, the next band of its spin lies 0.06 eV higher. Among the states within 0.1 eV of the edge, that vertical distance falls to about 0.02 eV.", "The gap of these bands, 0.63 eV, is well under HSE06's, 1.41, so their edges may be other states than the real ones, or have other shapes.", "The magnetic cell is twice as large as the crystal's primitive cell. That folds the bands, so the next band can be the same one, brought from another wavevector.", "The remaining notes are on the crystal's structure and ground state.", "The ground state's moments on plutonium are the spins alone, without the orbital moments that spin–orbit coupling brings. The real moments on plutonium, and their order, may be quite different, or they may vanish.", "The ground state's band edges weren't searched for again with spin–orbit coupling, so its gap with that may be too wide."]}, "run_times": {"this_property": ["r²SCAN+rVV10 single point with band energies, 7 runs (24 atoms, 48 k-points, spin-polarised): from 4.0 min (bands at 1 k-point) to 29 min (bands at 149 k-points) on 16 vCPUs (Intel Xeon), summing to 77 min.", "BoltzTraP2, band interpolation and Boltzmann transport (24 atoms, 12 bands, 286 irreducible k-points): 11 s on 4 vCPUs (Intel Xeon).", "Together these used 21 vCPU-hours."]}}